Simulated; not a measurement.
{"formula": "Rb2H7P3O9", "space_group": "P-1", "property": "Seebeck coefficient against doping and temperature", "of": {"carriers": "electrons"}, "method": {"name": "Boltzmann equation at a constant relaxation time, on HSE06's bands with spin–orbit coupling, as our own script fitted them to its levels and r²SCAN's", "program": "The DFT code and BoltzTraP2 26.3.1", "known_error": "In our only tests with gaps over 1 eV in r²SCAN, on three oxides and TiCoSb, whose gaps reach 2.2 eV, it fell short of all 14 measured coefficients, typically by a third. Our checks add no k-points between the lines that a note describes, so a value can occasionally be off by several times what they show, above all where many bands cross near an edge, as in a supercell."}, "notes": ["Each mass is that of one parabolic band with as many electrons and the same conductivity or Seebeck coefficient.", "The values without an axis are for grains of all orientations side by side. In so low a symmetry the axes are the conductivity's principal ones, which are found anew at each doping and temperature.", "While one sign of carrier conducts, the coefficient depends on how the relaxation time changes with energy, and not on its length. The second set of values has scattering in proportion to the density of states, which in doped crystals missed measurements by more, nearly always falling short, and sometimes had the wrong sign.", "The highest power factor is sought among the dopings of 10¹⁷ to 10²¹ per cm³ that give the coefficient the carriers' own sign, and leave the Fermi level within 0.5 eV of the gap.", "Doping only moves the Fermi level in the static crystal's bands, which is crude at 10²¹ per cm³. Phonon drag and polarons are left out, and whether the crystal can be so doped or so heated isn't calculated.", "The remaining notes are on the crystal's structure and ground state.", "The gap in r²SCAN is typically 20 to 30% too narrow, by our tests."], "values": {"net_doping_per_cm3": [1e+18, 1e+19, 1e+20, 1e+21], "seebeck_coefficient_microvolt_per_K": {"300 K": [-575, -378, -192, -48], "600 K": [-659, -461, -265, -77], "900 K": [-697, -499, -301, -106]}, "seebeck_coefficient_with_scattering_by_density_of_states_microvolt_per_K": {"300 K": [-513, -316, -132, -21], "600 K": [-602, -404, -210, -42], "900 K": [-652, -454, -257, -71]}, "seebeck_coefficient_by_axis_microvolt_per_K": {"best conducting": {"300 K": [-577, -380, -194, -51], "600 K": [-661, -463, -267, -77], "900 K": [-697, -499, -301, -103]}, "second": {"300 K": [-581, -384, -200, -55], "600 K": [-667, -469, -273, -82], "900 K": [-702, -503, -305, -107]}, "third": {"300 K": [-561, -363, -173, -19], "600 K": [-636, -437, -241, -61], "900 K": [-686, -488, -291, -114]}}, "conductivity_over_relaxation_time_1e18_per_ohm_m_s": {"300 K": [0.014, 0.14, 1.4, 9.4], "600 K": [0.011, 0.11, 1.0, 7.3], "900 K": [0.0079, 0.079, 0.76, 5.7]}, "conductivity_over_relaxation_time_by_axis_1e18_per_ohm_m_s": {"best conducting": {"300 K": [0.021, 0.21, 2.0, 15], "600 K": [0.016, 0.16, 1.6, 11], "900 K": [0.012, 0.12, 1.2, 8.6]}, "second": {"300 K": [0.014, 0.14, 1.3, 9.9], "600 K": [0.011, 0.11, 1.0, 7.8], "900 K": [0.0082, 0.082, 0.8, 6.1]}, "third": {"300 K": [0.0084, 0.083, 0.76, 3.4], "600 K": [0.0053, 0.053, 0.49, 2.7], "900 K": [0.0036, 0.035, 0.34, 2.3]}}, "fermi_level_above_the_conduction_band_bottom_eV": {"300 K": [-0.11, -0.05, 0.02, 0.15], "600 K": [-0.28, -0.16, -0.04, 0.13], "900 K": [-0.48, -0.3, -0.12, 0.1]}, "conductivity_mass_in_electron_masses": {"300 K": [2.0, 2.0, 2.1, 3.0], "600 K": [2.6, 2.6, 2.7, 3.9], "900 K": [3.6, 3.6, 3.7, 5.0]}, "seebeck_mass_in_electron_masses": {"300 K": [1.9, 1.9, 1.9, 1.6], "600 K": [1.8, 1.8, 1.8, 1.3], "900 K": [1.6, 1.6, 1.6, 1.3]}, "highest_power_factor_over_relaxation_time_1e10_W_per_m_K2_s": {"300 K": 5.4, "600 K": 8.7, "900 K": 9.3}, "doping_at_that_power_factor_per_cm3": {"300 K": 2e+20, "600 K": 3e+20, "900 K": 4e+20}, "seebeck_coefficient_at_that_power_factor_microvolt_per_K": {"300 K": -142, "600 K": -183, "900 K": -193}, "gap_of_these_bands_eV": 8.11}, "structure": {"cell": {"a": 7.783, "b": 8.731, "c": 9.32, "alpha": 79.57, "beta": 67.25, "gamma": 88.53}, "sites": [["Rb", "2i", 0.0921, 0.0772, 0.1504], ["Rb", "2i", 0.1951, 0.5935, 0.0966], ["H", "2i", 0.148, 0.5952, 0.5001], ["H", "2i", 0.2466, 0.9119, 0.4248], ["H", "2i", 0.1978, 0.2552, 0.6353], ["H", "2i", 0.347, 0.2856, 0.2635], ["H", "2i", 0.4264, 0.5065, 0.664], ["H", "2i", 0.4296, 0.9068, 0.622], ["H", "2i", 0.4568, 0.8265, 0.2208], ["P", "2i", 0.0306, 0.7217, 0.512], ["P", "2i", 0.3525, 0.359, 0.7527], ["P", "2i", 0.4448, 0.8955, 0.7684], ["O", "2i", 0.0044, 0.2414, 0.6389], ["O", "2i", 0.1347, 0.3172, 0.3333], ["O", "2i", 0.1472, 0.8595, 0.5268], ["O", "2i", 0.1799, 0.3721, 0.893], ["O", "2i", 0.2577, 0.9048, 0.8961], ["O", "2i", 0.3289, 0.2612, 0.6363], ["O", "2i", 0.4027, 0.9849, 0.2536], ["O", "2i", 0.4831, 0.2738, 0.1993], ["O", "2i", 0.4823, 0.7126, 0.206]], "relaxed_in": "r²SCAN", "starting_structure": "a measured one from the Crystallography Open Database"}, "ground_state": {"method": "r²SCAN", "program": "dft", "energy_above_hull_meV_per_atom": 19, "magnetic_order": "none"}, "notes_on_the_results": {"notes": ["The bands are r²SCAN's, corrected by a fit to HSE06's own levels at 36 k-points. Near the edges the fit misses a point that is left out of it by about 5 meV, on average.", "The bands have a gap of 8.11 eV, against a gap of 7.05 eV in r²SCAN with spin–orbit coupling.", "Within 0.3 eV of their bottom, the conduction bands have minima at Γ (one valley), at the zone-boundary point k = (0.5, −0.5, 0) (one valley, 0.28 eV higher) and at a point near k = (0.2, 0.12, 0.54) (2 valleys, 0.29 eV higher). Here k is in the reciprocal axes of the conventional cell. Valleys with a barrier of under 15 meV between them count as one. Where two bands cross, the interpolation can make the crossing look like a valley.", "The sums count the calculated bands' states within 1.2 eV of the band edges, with BoltzTraP2's limit on the Fermi function's argument (fd._FD_XMAX) set to 60. For the second set, our script finds the mean squared velocity at each energy in bins of 0.005 meV, on up to eight randomly shifted k-meshes.", "BoltzTraP2 interpolated the bands from 386 k-points that symmetry leaves distinct, and misses further points near the edges by about 1 meV. The crystal's lattice planes lie up to 8.6 Å apart, so each k-point near a band edge was put on a line of 16 across the zone, at right angles to those planes. As a check, the sums were repeated with lines of half as many, and with a Fourier series that is smoother from one line to the next, each time with other random shifts. That changes the given tables of Seebeck coefficients and conductivities by 2% or less, with a coefficient's size taken as at least 86 μV/K and at most 500."]}, "run_times": {"this_property": ["r²SCAN+SOC single point with band energies, 3 runs (42 atoms, 18 k-points): from 21 s (bands at 6 k-points) to 1.9 min (bands at 70 k-points) on 16 vCPUs (Intel Xeon), summing to 3.6 min.", "Gaussian-process model of a hybrid's correction to the bands, 3 runs: 1 s each on 4 vCPUs (AMD EPYC), summing to 3 s.", "HSE06+SOC single point with band energies, 4 runs (42 atoms, 8 k-points, light settings): from 2.1 min (bands at 6 k-points) to 3.1 min (bands at 9 k-points) on 32 vCPUs (Intel Xeon), summing to 11 min.", "r²SCAN+SOC single point with band energies, 4 runs (42 atoms, 18 k-points, bands at 78 k-points): 3.7 to 6.5 min each on 16 vCPUs (Intel Xeon), summing to 20 min.", "BoltzTraP2, band interpolation and Boltzmann transport, 3 runs (42 atoms, 28 bands): from 27 s (194 irreducible k-points) to 37 s (386 irreducible k-points) on 4 vCPUs (Intel Xeon), summing to 95 s.", "BoltzTraP2, band interpolation and search for valleys (42 atoms, 28 bands, 80 irreducible k-points): 2 s on 4 vCPUs (Intel Xeon).", "Together these used 12 vCPU-hours."]}}